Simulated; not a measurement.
{"formula": "Cu2InSeS2", "space_group": "Cc", "property": "surface energy and work function", "of": {"face": "(0 0 1)", "terminations": ["2 S, with Se at 0.19 Å beneath it as cut", "2 Cu, with In at 0.15 Å beneath it as cut"]}, "method": {"name": "r²SCAN on a slab", "program": "dft", "known_error": "In our r²SCAN tests, work functions were 0.2 eV too low on average and up to 0.7 (37 faces of 16 crystals), and five elements' mean surface energies within 21% of measurement; compounds' are untested."}, "notes": ["The surface stress is rough: in our test on one face of a metal, it went from 0.8 to 1.9 N/m with the mesh and the thickness.", "The cut breaks 5.1 Cu–S (2.27 to 2.28 Å) and 2.5 In–Se (2.60 Å) bonds per nm², for the two new faces together.", "The slab's two sides differ, so its energy and stress are their means, and any pair of numbers is in the order of the terminations.", "The slab is bare and stoichiometric. A learned potential (PET-OMat) chose its cut and starting positions, from which r²SCAN relaxed it, with its middle held. A reconstruction may have been missed, and no other thickness was tried."], "caution": "Some of these results are doubtful; see the notes after them.", "structure": {"cell": {"a": 6.768, "b": 11.642, "c": 6.7, "beta": 109.25}, "sites": [["Cu", "4a", 0, 0.08, 0], ["Cu", "4a", 0.0382, 0.2371, 0.504], ["In", "4a", 0.0371, 0.4038, 0.0251], ["Se", "4a", 0.3832, 0.0958, 0.115], ["S", "4a", 0.3897, 0.2669, 0.6448], ["S", "4a", 0.4232, 0.417, 0.1442]], "relaxed_in": "r²SCAN", "starting_structure": "a calculated one from the Open Quantum Materials Database", "slab": {"atoms": 24, "thickness_A": 12.7, "surface_cell": {"a": 6.73, "b": 6.73, "gamma": 119.7}}}, "values": {"mean_surface_energy_J_per_m2": 0.58, "work_function_eV": [6.22, 4.95], "mean_tensile_surface_stress_averaged_over_directions_N_per_m": -0.8, "outer_atoms_move_out_from_slab_middle_A": [{"S": -0.15}, {"Cu": {"least": -1.02, "greatest": -0.9}}]}, "ground_state": {"method": "r²SCAN", "program": "dft", "energy_above_hull_meV_per_atom": 5, "magnetic_order": "none"}, "notes_on_the_results": {"notes": ["Relaxing moves In atoms by up to 1.1 Å, so the values are of a face that has rearranged, and may no longer end as it was cut.", "Another cut of this face gives 0.66 J/m², as the mean of its two sides."]}, "run_times": {"this_property": ["The learned potential PET-OMat, first guess at the structure, which DFT may not use (12 atoms): 12 s on 4 vCPUs (Intel Xeon).", "The learned potential PET-OMat, screening and relaxations of candidate slabs, 3 runs (at most 112 atoms): from 71 s (1 face) to 6.8 min (14 faces) on 16 vCPUs (AMD EPYC), summing to 9.8 min.", "r²SCAN relaxation in a fixed cell, 6 runs (cell with vacuum): from 38 s (24 atoms, 36 k-points, 5 steps) to 2.5 min (48 atoms, 20 k-points, 9 steps) on 16 vCPUs (AMD EPYC), summing to 6.2 min.", "r²SCAN single point, 10 runs: from 30 s (12 atoms, 891 k-points) to 5.0 min (48 atoms, 42 k-points, cell with vacuum) on 16 vCPUs, summing to 16 min.", "Together these used 8.5 vCPU-hours.", "These runs were for 6 cuts of its faces together."]}}